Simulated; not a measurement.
{"formula": "Ti3InH", "space_group": "Pm-3m", "property": "relaxed structure and formation energy", "method": {"name": "r²SCAN", "program": "dft", "known_error": "On compounds other than oxides and halides in our tests, it missed measured formation enthalpies by 0.06 eV per atom and volumes by 1.6% on average. Its competing phases and elements may have used any of our builds. Put on one zero, their energies agreed within 0.13 meV per atom in nine of ten, but about one magnetic run in fifty ended in another state."}, "notes": ["A learned potential took the relaxation's first steps, and DFT finished it. No distortion of lower symmetry was looked for, except any that an order of spins or orbitals brings, so the crystal may be unstable against one.", "The hull is built from a list of measured and predicted phases of these elements, in the same method. Most of those were relaxed by a learned potential and then loosely by DFT, which in a few left the potential's cell as it was.", "In our tests the cohesive energies of 22 transition metals missed by 0.4 eV per atom on average, and a compound carries its elements' errors in proportion.", "The states at the Fermi level are averaged over about 0.1 eV.", "The formation energy leaves out zero-point energy, which matters with so much hydrogen.", "The formation energy is relative to ω-Ti (lower in r²SCAN than its usual form), tetragonal In and H₂ molecules.", "Our list of phases has no other structure of this formula, so none was compared."], "caution": "Some of these results are doubtful; see the notes after them.", "values": {"formation_energy_eV_per_atom": -0.337, "energy_above_hull_meV_per_atom": 0, "cohesive_energy_eV_per_atom": 4.09, "band_gap_eV": 0.0, "states_at_fermi_level_per_eV_per_atom": 0.86, "unenhanced_sommerfeld_coefficient_mJ_per_K2_per_mol_of_atoms": 2.03, "density_g_per_cm3": 5.92, "volume_Å3_per_atom": 14.56, "magnetic_order": "antiferromagnetic", "kind_of_order_is_decided_in_this_method": true, "net_moment_μB_per_formula_unit": 0.0, "dimensions_of_bonding": 3, "is_polar": false, "nearest_neighbours_Å": {"Ti–H": 2.09, "Ti–In": 2.95}, "neighbours": {"Ti": "2 H at 2.09 Å (180° apart), 8 Ti at 2.95 Å and 4 In at 2.95 Å", "In": "12 Ti at 2.95 Å [cuboctahedron]", "H": "6 Ti at 2.09 Å [HTi₆ octahedron]"}, "lowest_mixture_of_other_formulas": [{"formula": "Ti6In2H", "space_group": "Fm-3m", "share_of_atoms": 0.72, "formation_energy_eV_per_atom": -0.266, "structure_is_from": "Alexandria"}, {"formula": "Ti3InH3", "space_group": "Pm-3n", "share_of_atoms": 0.28, "formation_energy_eV_per_atom": -0.456, "structure_is_from": "Alexandria"}], "energy_above_that_mixture_meV_per_atom": -17}, "structure": {"cell": {"a": 4.176}, "sites": [["Ti", "3c", 0, 0.5, 0.5], ["In", "1a", 0, 0, 0], ["H", "1b", 0.5, 0.5, 0.5]], "relaxed_in": "r²SCAN", "before_relaxation": {"source": "a calculated one, made by putting other elements into a structure from the Materials Project or the Crystallography Open Database and relaxing it with the learned potential PET-OMat", "space_group": "Pm-3m", "cell": {"a": 4.176}, "sites": [["Ti", "3c", 0, 0.5, 0.5], ["In", "1a", 0, 0, 0], ["H", "1b", 0.5, 0.5, 0.5]]}}, "notes_on_the_results": {"notes": ["The relaxed crystal is itself among the listed phases, one from OQMD.", "DFT often gives a metal weak moments that the real one lacks, so this one's may not be real.", "In its magnetic order, a distortion strains the crystal by up to 2.4%, which is averaged out in the structure that is given. Before that averaging, 2/3 of Ti has 2 H at 2.11 Å and 1/3 has 2 H at 2.04 Å."]}, "run_times": {"relaxation_and_ground_state": ["r²SCAN single point, 12 runs: from 2 s (5 atoms, 432 k-points, light settings) to 63 s (5 atoms, 12×12×12 k-mesh, spin-polarised) on 4 vCPUs, summing to 2.6 min.", "r²SCAN relaxation, 2 runs: 4 s (5 atoms, 500 k-points, 5 steps) and 1.7 min (10 atoms, 294 k-points, spin-polarised, 9 steps) on 4 vCPUs.", "r²SCAN single point with band energies (10 atoms, 864 k-points, bands at 160 k-points, spin-polarised): 63 s on 4 vCPUs (Intel Xeon 6975P-C).", "Together these used 22 vCPU-minutes."]}}